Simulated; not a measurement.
{"formula": "Mg3Bi2", "space_group": "P-3m1", "property": "the elastic constants, and the bulk, shear and Young's moduli", "method": {"name": "small strains, starting from the crystal as relaxed in revPBE", "program": "our DFT code", "run_in": "revPBE", "as_run": ["Our DFT code strained the relaxed crystal, in revPBE."], "in_general": "The cell is strained slightly along each independent direction, its atoms are relaxed, and the elastic constants are read from the stresses, in the ground state's own method and magnetic order. The moduli are Hill's means for a dense polycrystal at 0 K. They say how a perfect crystal gives at first, and nothing of when it yields or breaks. Our DFT code, VASP or ABINIT gives the forces and stresses, and our own scripts fit the constants to them. Outside our DFT code they also relax the atoms, and they correct VASP's stress for its cutoff."}, "notes": ["Our DFT code strained the relaxed crystal, in revPBE."], "values": {"bulk_modulus_in_GPa": 35, "shear_modulus_in_GPa": 13, "Young's_modulus_in_GPa": 36}, "structure": {"cell": {"a": 4.752, "c": 7.497}, "sites": [["Mg", "1a", 0, 0, 0], ["Mg", "2d", "1/3", "2/3", 0.3722], ["Bi", "2d", "1/3", "2/3", 0.7793]], "relaxed_in": "revPBE", "starting_structure": "a calculated one from the Materials Project"}, "notes_on_the_results": {"notes": ["Elastic constants in GPa (atoms relaxed under strains of about 2%, x along a and y in the plane of a and b): C₁₁ = 57.0, C₁₂ = 29.8, C₁₃ = 18.6, C₃₃ = 63.0, C₄₄ = 11.5, C₁₄ = −4.3.", "A polycrystal, by Hill's mean: bulk modulus 34.5 GPa, shear modulus 13.4 GPa, Young's modulus 35.7 GPa, Poisson's ratio 0.33."]}, "run_times": {"this_calculation": ["Our DFT code, revPBE relaxation in a fixed cell for the elastic constants, 4 runs (5 atoms, 1,764 k-points, 4 steps): 31 to 57 s each on 16 vCPUs, summing to 2.8 min."]}}